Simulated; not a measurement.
{"formula": "NbS2Cl2", "space_group": "C2/m", "property": "relaxed structure and ground state", "method": {"name": "rev-vdW-DF2", "program": "VASP 6.6.1", "in_general": "The crystal is relaxed with density functional theory in VASP, a plane-wave PAW code, using rev-vdW-DF2, a nonlocal van der Waals functional, with spin. DFT starts from a learned potential's guess (PET-MAD or PET-OMat) where that lies near the starting structure, and from the starting structure too where the guess goes far. A few collinear magnetic orders are tried wherever a moment survives, and the relaxation keeps the starting symmetry unless such an order lowers it. All this is at 0 K, for perfectly ordered crystals, without zero-point energy, spin–orbit coupling or a Hubbard U. VASP gives the energies, forces and stresses, and our own optimiser moves the atoms and the cell, with the stress corrected for the finite cutoff."}, "values": {"volume_Å3_per_atom": 21.61, "density_g_per_cm3": 3.5, "formation_energy_eV_per_atom": -1.175, "band_gap_eV": 1.33, "least_direct_gap_eV": 1.33, "magnetic_order": "none"}, "structure": {"cell": {"a": 6.248, "b": 11.116, "c": 6.66, "beta": 110.88}, "sites": [["Nb", "4g", 0, 0.1296, 0], ["S", "4i", 0.1513, 0, 0.3275], ["S", "4i", 0.3469, 0, 0.1408], ["Cl", "8j", 0.2228, 0.2075, 0.7682]], "relaxed_in": "rev-vdW-DF2", "starting_structure": "a measured one from the Crystallography Open Database", "before_relaxation": {"space_group": "C2/m", "cell": {"a": 6.278, "b": 11.091, "c": 6.693, "beta": 111.06}, "sites": [["Nb", "4g", 0, 0.1295, 0], ["S", "4i", 0.1468, 0, 0.3242], ["S", "4i", 0.3441, 0, 0.1477], ["Cl", "8j", 0.2214, 0.2077, 0.7653]]}}, "measured": ["Measured at an unlisted temperature: a = 6.278 Å, b = 11.091 Å, c = 6.693 Å and β = 111.06° (Rijnsdorp et al., Journal of Solid State Chemistry 30, 365, 1979; COD 1522781). The relaxed volume is 0.6% smaller. In the measured cell, the relaxed fractional coordinates put every atom within 0.06 Å of its measured place."], "notes_on_the_results": {"notes": ["Relaxed NbS₂Cl₂: space group C2/m, 10 atoms in the primitive cell, 21.61 Å³ per atom, 3.50 g/cm³", "Neighbours: Nb has 4 S (2 at 2.49 and 2 at 2.50 Å), 4 Cl (2 at 2.57 and 2 at 2.60 Å) and 1 Nb at 2.88 Å. S1 has 1 S at 2.03 Å and 2 Nb at 2.50 Å. S2 has 1 S at 2.03 Å and 2 Nb at 2.49 Å. Cl has 2 Nb at 2.57 and 2.60 Å (105° apart).", "The strongest bonds, judged by their lengths, form layers, and the shortest contact between those is S–S at 3.46 Å.", "Formation energy: −1.175 eV per atom, from bcc Nb (space group Im-3m), orthorhombic S₈ (space group Fddd) and Cl₂ molecules.", "Magnetism: no moments survive from a start with parallel spins.", "Band gap (rev-vdW-DF2): 1.33 eV, direct, at the zone-boundary point k = (0, 1, 0.5). The conduction bands are as low at a point near k = (0.13, 1, 0.29), to within 0.01 eV. Here k is in the reciprocal axes of the conventional cell."]}, "run_times": {"this_calculation": ["VASP, rev-vdW-DF2 single point (10 atoms, 3×3×3 k-mesh, spin-polarised, light settings): 73 s on 16 vCPUs (AMD EPYC).", "The learned potential PET-OMat, finite-difference Hessian to precondition DFT's relaxation, 2 runs (10 atoms): 8 s each on 4 vCPUs (Intel Xeon).", "VASP, rev-vdW-DF2 relaxation, 2 runs (10 atoms): 2.7 min (100 k-points, 3 steps) and 3.2 min (3×3×3 k-mesh, 6 steps) on 16 vCPUs (Intel Xeon).", "VASP, rev-vdW-DF2 single point with band energies (10 atoms, 48 k-points, bands at 169 k-points): 3.9 min on 16 vCPUs (Intel Xeon).", "Together these used 3.0 vCPU-hours."]}}